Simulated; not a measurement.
{"formula": "LaPdAsO", "space_group": "P4/nmm", "property": "orbital make-up of the electronic states", "method": {"name": "r²SCAN, with Löwdin's projections of the states", "program": "our DFT code", "known_error": "In our tests on 61 crystals, our DFT code and VASP agreed within 0.05 eV on a centre and 1 point on a share nine times in ten, but another choice of orbitals often changes a share by 10 to 60% of itself, and typically moves a centre by 0.1 eV, or by 0.3 for an early metal's d and 0.7 for a metal's p."}, "notes": ["Our DFT code projects the states on free atoms' orbitals, made orthogonal by Löwdin's method, and our own script averages over energy, so counts and shares are approximate.", "A shell's centre is the mean energy of the middle 80% of its filled states, over all its element's atoms, and its marks are the means around their 10% and 90% points. Its count includes its share of the bonds, so a formally empty shell has one too.", "What a shell has below the lowest energy that is counted, as in the 2s bands of N, O and F, is left out, so its count can be short.", "Energies are from the Fermi level, and states are counted down to −12 eV, or −17 for As 4s. A shell may have gaps between its marks, so its centre is a mean and needn't be a level. Weight in a distant band can pull a mark far out, and the centre too.", "Densities of states are of both spins, and are converged to about 5%, except beside narrow peaks and in dips. Those at the Fermi level are averaged over about 0.1 eV, so beside a steep edge they take in its tail.", "The rest of the states lies in shells that aren't named, such as most elements' outer s, or in no orbital, as between the atoms. Most metals' empty p shells aren't projected on, so their neighbours' counts and shares take in part of that weight.", "The d shell of La is wide enough to take in part of the neighbours' states, so its weight in the filled states and at the Fermi level can be too high.", "The f shell of La is empty in the free atom, so its count is mixed in from other states, and its weight in the filled states and at the Fermi level depends much on the projection."], "values": {"filled_shells": {"La 5d": {"electrons_per_atom": 1.4, "centre_eV": -4.18, "lower_mark_eV": -6.2, "upper_mark_eV": -1.3}, "La 4f": {"electrons_per_atom": 0.2, "centre_eV": -3.34, "lower_mark_eV": -4.7, "upper_mark_eV": -0.6}, "Pd 4d": {"electrons_per_atom": 9.2, "centre_eV": -3.78, "lower_mark_eV": -5.5, "upper_mark_eV": -1.7}, "As 4s": {"electrons_per_atom": 1.6, "centre_eV": -11.64, "lower_mark_eV": -12.3, "upper_mark_eV": -6.6}, "As 4p": {"electrons_per_atom": 3.6, "centre_eV": -3.64, "lower_mark_eV": -5.7, "upper_mark_eV": -0.6}, "O 2p": {"electrons_per_atom": 4.7, "centre_eV": -4.09, "lower_mark_eV": -4.9, "upper_mark_eV": -3.2}}, "states_at_the_fermi_level_per_eV_per_atom": 0.37, "mean_states_per_eV_per_atom_in_ranges_from_the_fermi_level": {"−1.5 to 0 eV": 0.32, "−0.3 to 0 eV": 0.35, "0 to 0.3 eV": 0.43, "0 to 1.5 eV": 0.33}, "shares_at_the_fermi_level_percent": {"As 4p": 46, "Pd 4d": 29, "La 5d": 11, "La 4f": 4, "O 2p": 3, "As 4s": 1, "the rest": 6}, "states_at_the_fermi_level_per_eV_per_atom_of_its_element": {"La 5d": 0.16, "La 4f": 0.06, "Pd 4d": 0.43, "As 4s": 0.016, "As 4p": 0.67, "O 2p": 0.044}}, "structure": {"origin_choice": 2, "cell": {"a": 4.237, "c": 8.345}, "sites": [["La", "2c", 0.25, 0.25, 0.3627], ["Pd", "2a", 0.75, 0.25, 0], ["As", "2c", 0.25, 0.25, 0.8441], ["O", "2b", 0.75, 0.25, 0.5]], "relaxed_in": "r²SCAN", "starting_structure": "a calculated one from the Alexandria database"}, "ground_state": {"method": "r²SCAN", "program": "our DFT code", "energy_above_hull_meV_per_atom": 0, "magnetic_order": "none"}, "notes_on_the_results": {"notes": ["Within 1.5 eV of the Fermi level the density of states, per eV and atom and averaged over about 0.1 eV, is highest (0.53) at −1.00 eV. It stays above half of that from −1.13 to +0.93 eV. Within 1.5 eV of the Fermi level it is lowest (0.073) at the upper end of that range."]}, "run_times": {"this_property": ["Our DFT code, r²SCAN single point with density of states (8 atoms, 405 k-points, 2,048-point k-mesh for the density of states): 14 s on 16 vCPUs (AMD EPYC)."]}}